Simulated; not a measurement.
{"material": "Sr₀.₅Ca₀.₅TiO₃/LaAlO₃ on BiAlO₃(001)", "family": "junctions of perovskite oxides", "design": {"substrate": "BiAlO3", "face": "001", "first": "Sr0.5Ca0.5TiO3", "second": "LaAlO3"}, "junction": "Sr₀.₅Ca₀.₅TiO₃/LaAlO₃ on BiAlO₃(001)", "structure": "perovskite", "substrate": "BiAlO₃", "face": "(001)", "method": {"program": "dft", "version": "0.2.0 for most permittivities and relaxations of superlattices", "settings": "PAW at 520 eV. Each layer is relaxed in r²SCAN as a strained bulk crystal. Its band edges are those of a dielectric-dependent hybrid, which is PBE0 with its share of exact exchange set once to the inverse of the layer's electronic permittivity in r²SCAN. r²SCAN adds the shifts from a finer k-mesh and from spin–orbit coupling. The potentials at the atoms of an r²SCAN superlattice line up the two layers, whose middles are held while the interfaces relax, and the barriers are the mean of its two interfaces'."}, "check_against_measurements": {"summary": "The barrier for holes was compared with five measured junctions (Schafranek et al., 2011; Treske et al., 2015; Baniecki et al., 2017; Kim et al., 2019; Hoffmann et al., 2026), which are too few for a verdict. Two of the five are photoemission values that their authors think 0.3 and 0.4 eV too small, and two more junctions were left out since laboratories disagree. Its mean error was 0.58 eV in a value, more than the measured values' mean size of 0.34 eV, and 0.43 eV in a change between two junctions, which beats predicting no change (0.73 eV) only through one of the five. Two barriers calculated as 1.1 eV were measured as 0.16 and 0.30 eV, and one calculated as −0.54 eV as 0.15 eV. HSE06, which hadn't been chosen beforehand, did better on the same five, with 0.37 eV in a value and 0.16 eV in a change. The barrier for electrons did worse than predicting no change, with a mean error of 1.2 eV on six junctions, whose values were derived from valence offsets and gaps, or from tunnelling fits that their authors call underestimates (Kim et al., 2017 and 2019; Cho et al., 2021). Alloys and the gaps are unchecked.", "properties": {"barrier for holes": {"bar": "missed, with too few cases, an error in a change of 0.43 eV, against a bar of 0.35 and 0.73 for predicting no change, and an error in a value of 0.58 eV, against a bar of 0.17", "least_change_taken_as_resolved": "0.75 eV"}}, "failed": {"barrier for electrons": "an error in a change of 0.83 eV, against a bar of 0.13 and 0.27 for predicting no change"}}, "warnings": "An alloy is one small ordered cell, the interfaces are undoped, and the atoms don't vibrate. Whether a layer could be grown, or would relax its strain, separate or take another structure, is untested. Each bulk layer keeps a centre of inversion, so a ferroelectric is calculated unpolarised. The superlattice's free planes can polarise. In five junctions with a titanate, barring their moves in the plane changed the r²SCAN line-up by up to 0.05 eV. Relaxed in the DFT code's r²SCAN, eleven alloys' lattice constants lay from 0.1% below to 0.8% above the interpolated ones, so an alloy's strains can be out by that much. Two B cations in equal amounts are in rock-salt order, whose gap may be far from a random alloy's. The layers share an AO plane at one interface and a BO₂ plane at the other, and the barriers are the mean of the two. Those planes leave no charge even where the cations' valences differ, so any electron gas is left out.", "definitions": "The barrier for electrons is the second layer's conduction edge less the first's, and that for holes is the first's valence edge less the second's. Of the four methods, the last is the result, and the only one that the check against measurements speaks of. The substrate only sets the lattice in the plane. Strain is positive under tension, against a lattice that in an alloy is interpolated linearly between calculated ones.", "barriers_from_the_first_layer_into_the_second_eV": {"r²SCAN": {"electrons": 1.825, "holes": -0.177}, "HSE06": {"electrons": 1.544, "holes": -0.093}, "dielectric-dependent hybrid": {"electrons": 1.736, "holes": 0.186}, "that hybrid with spin–orbit coupling": {"electrons": 1.743, "holes": 0.185}}, "calculated_alignment": "straddling (type I)", "layers": [{"material": "Sr₀.₅Ca₀.₅TiO₃", "is_an_ordered_model_of_an_alloy": true, "strains_along_the_cell_vectors_in_the_plane_percent": [-2.05, -2.05], "principal_strains_in_the_plane_percent": [-2.05, -2.05], "strain_along_the_growth_percent": 1.98, "mean_bonds_A": {"Ti–O": 1.946}, "mean_B_O_B_angles_degrees": {"in the plane": 158.7, "across the plane": 164.8}, "electronic_permittivity_r2scan": 5.64, "share_of_exact_exchange": 0.177, "orbitals_of_the_edges_r2scan": {"valence": {"O 2p": 0.985, "Ti 3d": 0.014}, "conduction": {"O 2p": 0.024, "Ti 3d": 0.976}}, "gap_eV": {"r²SCAN": 2.531, "HSE06": 3.626, "dielectric-dependent hybrid": 3.697, "that hybrid with spin–orbit coupling": 3.692}, "structure_before_relaxing_A": {"symbols": ["O", "O", "O", "O", "O", "O", "O", "O", "O", "O", "O", "O", "Ti", "Ti", "Ti", "Ti", "Sr", "Ca", "Sr", "Ca"], "cell": [[5.35, 0.0, 0.0], [0.0, 5.35, 0.0], [0.0, 0.0, 7.821629]], "positions": [[1.20375, 1.47125, -0.195526], [3.87875, 1.20375, 0.195526], [1.47125, 4.14625, -0.195526], [4.14625, 3.87875, 0.195526], [0.26752, 0.0, 1.955407], [2.40748, 2.675, 1.955407], [1.20375, 1.47125, 4.106341], [3.87875, 1.20375, 3.715288], [1.47125, 4.14625, 4.106341], [4.14625, 3.87875, 3.715288], [-0.26752, 0.0, 5.866222], [2.94252, 2.675, 5.866222], [0.0, 0.0, 0.0], [2.675, 2.675, 0.0], [0.0, 0.0, 3.910815], [2.675, 2.675, 3.910815], [2.675, 0.0, 1.955407], [0.0, 2.675, 1.955407], [2.675, 0.0, 5.866222], [0.0, 2.675, 5.866222]]}, "structure_after_relaxing_A": {"symbols": ["O", "O", "O", "O", "O", "O", "O", "O", "O", "O", "O", "O", "Ti", "Ti", "Ti", "Ti", "Sr", "Ca", "Sr", "Ca"], "cell": [[5.35, 0.0, 0.0], [0.0, 5.35, 0.0], [0.0, 0.0, 7.877868]], "positions": [[1.108971, 1.566035, 7.609468], [3.805955, 1.130952, 0.000673], [1.544045, 4.219048, 7.877195], [4.241029, 3.783965, 0.2684], [0.142708, 0.22102, 1.969467], [2.453378, 2.533204, 1.969467], [1.108971, 1.566035, 4.207334], [3.805955, 1.130952, 3.938261], [1.544045, 4.219048, 3.939607], [4.241029, 3.783965, 3.670534], [5.207292, -0.22102, 5.908401], [2.896622, 2.816796, 5.908401], [0.0, -0.0, -0.0], [2.675, 2.675, -0.0], [0.0, -0.0, 3.938934], [2.675, 2.675, 3.938934], [2.741814, -0.06718, 1.969467], [0.068708, 2.605869, 1.969467], [2.608186, 0.06718, 5.908401], [-0.068708, 2.744131, 5.908401]]}}, {"material": "LaAlO₃", "is_an_ordered_model_of_an_alloy": false, "strains_along_the_cell_vectors_in_the_plane_percent": [-0.24, -0.24], "principal_strains_in_the_plane_percent": [-0.24, -0.24], "strain_along_the_growth_percent": 0.28, "mean_bonds_A": {"Al–O": 1.901}, "mean_B_O_B_angles_degrees": {"in the plane": 169.3, "across the plane": 173.6}, "electronic_permittivity_r2scan": 4.4, "share_of_exact_exchange": 0.227, "orbitals_of_the_edges_r2scan": {"valence": {"O 2p": 0.942, "La 5p": 0.005, "La 5d": 0.048}, "conduction": {"O 2s": 0.064, "O 2p": 0.018, "La 5d": 0.892, "La 4f": 0.027}}, "gap_eV": {"r²SCAN": 4.179, "HSE06": 5.076, "dielectric-dependent hybrid": 5.619, "that hybrid with spin–orbit coupling": 5.62}, "structure_before_relaxing_A": {"symbols": ["O", "O", "O", "O", "O", "O", "O", "O", "O", "O", "O", "O", "Al", "Al", "Al", "Al", "La", "La", "La", "La"], "cell": [[5.35, 0.0, 0.0], [0.0, 5.35, 0.0], [0.0, 0.0, 7.595052]], "positions": [[1.20375, 1.47125, -0.189887], [3.87875, 1.20375, 0.189887], [1.47125, 4.14625, -0.189887], [4.14625, 3.87875, 0.189887], [0.267485, 0.0, 1.898763], [2.407515, 2.675, 1.898763], [1.47125, 1.20375, 3.987413], [4.14625, 1.47125, 3.607639], [1.20375, 3.87875, 3.987413], [3.87875, 4.14625, 3.607639], [-0.267485, 0.0, 5.696289], [2.942485, 2.675, 5.696289], [0.0, 0.0, 0.0], [2.675, 2.675, 0.0], [0.0, 0.0, 3.797526], [2.675, 2.675, 3.797526], [2.675, 0.0, 1.898763], [0.0, 2.675, 1.898763], [2.675, 0.0, 5.696289], [0.0, 2.675, 5.696289]]}, "structure_after_relaxing_A": {"symbols": ["O", "O", "O", "O", "O", "O", "O", "O", "O", "O", "O", "O", "Al", "Al", "Al", "Al", "La", "La", "La", "La"], "cell": [[5.35, 0.0, 0.0], [0.0, 5.35, 0.0], [0.0, -0.018838, 7.605602]], "positions": [[1.223522, 1.432861, 7.531649], [3.898522, 1.223301, 0.073954], [1.451478, 4.107861, 7.531649], [4.126478, 3.898301, 0.073954], [0.105913, -0.00471, 1.901401], [2.569087, 2.67029, 1.901401], [1.451478, 1.213882, 3.876755], [4.126478, 1.44228, 3.728848], [1.223522, 3.888882, 3.876755], [3.898522, 4.11728, 3.728848], [5.244087, -0.014129, 5.704202], [2.780913, 2.660871, 5.704202], [0.0, 0.0, 0.0], [2.675, 2.675, -0.0], [0.0, -0.009419, 3.802801], [2.675, 2.665581, 3.802801], [2.673264, -0.00471, 1.901401], [0.001736, 2.67029, 1.901401], [2.676736, -0.014129, 5.704202], [-0.001736, 2.660871, 5.704202]]}}], "superlattice": {"thicknesses_A": {"LaAlO₃": 20.9, "Sr₀.₅Ca₀.₅TiO₃": 25.6}, "atoms_held": [1, 3, 6, 8, 11, 14, 17, 20, 23, 26, 29, 31, 34, 36, 39, 42, 45, 48, 51, 53, 56, 59, 63, 66, 70, 73, 76, 79, 82, 85, 89, 92, 95, 98, 102, 105, 108, 111, 115, 118], "structure_before_relaxing_A": {"symbols": ["O", "O", "O", "O", "O", "O", "O", "O", "O", "O", "O", "O", "O", "O", "O", "O", "O", "O", "O", "O", "O", "O", "O", "O", "O", "O", "O", "O", "O", "O", "O", "O", "O", "Al", "Al", "Al", "Al", "Al", "Al", "Al", "Al", "Al", "Al", "Al", "La", "La", "La", "La", "La", "La", "La", "La", "La", "La", "La", "O", "O", "O", "O", "O", "O", "O", "O", "O", "O", "O", "O", "O", "O", "O", "O", "O", "O", "O", "O", "O", "O", "O", "O", "O", "O", "O", "O", "O", "O", "O", "O", "O", "O", "O", "O", "O", "O", "O", "Ti", "Ti", "Ti", "Ti", "Ti", "Ti", "Ti", "Ti", "Ti", "Ti", "Ti", "Ti", "Ti", "Sr", "Sr", "Sr", "Ca", "Ca", "Ca", "Sr", "Sr", "Sr", "Sr", "Ca", "Ca", "Ca"], "cell": [[5.35, 0.0, 0.0], [0.0, 5.35, 0.0], [0.0, -0.051804, 46.518477]], "positions": [[1.223522, 1.399895, 46.444523], [1.223522, 1.432861, 7.531649], [1.223522, 1.414023, 15.137251], [3.898522, 1.204463, 7.679556], [3.898522, 1.185625, 15.285158], [1.451478, 4.074895, 46.444523], [1.451478, 4.107861, 7.531649], [1.451478, 4.089023, 15.137251], [4.126478, 3.879463, 7.679556], [4.126478, 3.860625, 15.285158], [0.105913, 5.34529, 1.901401], [0.105913, 5.326452, 9.507003], [0.105913, 5.307614, 17.112605], [2.569087, 2.67029, 1.901401], [2.569087, 2.651452, 9.507003], [2.569087, 2.632614, 17.112605], [1.451478, 1.213882, 3.876755], [1.451478, 1.195044, 11.482357], [1.451478, 1.176206, 19.087959], [4.126478, 1.44228, 3.728848], [4.126478, 1.423442, 11.33445], [4.126478, 1.404604, 18.940052], [1.223522, 3.888882, 3.876755], [1.223522, 3.870044, 11.482357], [1.223522, 3.851206, 19.087959], [3.898522, 4.11728, 3.728848], [3.898522, 4.098442, 11.33445], [3.898522, 4.079604, 18.940052], [5.244087, 5.335871, 5.704202], [5.244087, 5.317033, 13.309804], [2.780913, 2.660871, 5.704202], [2.780913, 2.642033, 13.309804], [2.780913, 2.623195, 20.915406], [-0.0, 0.0, -0.0], [-0.0, 5.331162, 7.605602], [-0.0, 5.312324, 15.211204], [2.675, 2.656162, 7.605602], [2.675, 2.637324, 15.211204], [-0.0, 5.340581, 3.802801], [-0.0, 5.321743, 11.408403], [-0.0, 5.302905, 19.014005], [2.675, 2.665581, 3.802801], [2.675, 2.646743, 11.408403], [2.675, 2.627905, 19.014005], [2.673264, 5.34529, 1.901401], [2.673264, 5.326452, 9.507003], [2.673264, 5.307614, 17.112605], [0.001736, 2.67029, 1.901401], [0.001736, 2.651452, 9.507003], [0.001736, 2.632614, 17.112605], [2.676736, 5.335871, 5.704202], [2.676736, 5.317033, 13.309804], [5.348264, 2.660871, 5.704202], [5.348264, 2.642033, 13.309804], [5.348264, 2.623195, 20.915406], [1.108971, 1.51423, 22.616472], [1.108971, 1.51423, 30.494341], [1.108971, 1.51423, 38.372208], [3.805955, 1.079148, 22.885546], [3.805955, 1.079148, 30.763414], [3.805955, 1.079148, 38.641282], [3.805955, 1.130952, 0.000673], [1.544045, 4.167244, 22.8842], [1.544045, 4.167243, 30.762067], [1.544045, 4.167243, 38.639936], [4.241029, 3.732161, 23.153272], [4.241029, 3.732161, 31.031141], [4.241029, 3.732161, 38.909009], [4.241029, 3.783965, 0.2684], [0.142708, 0.169215, 24.85434], [0.142708, 0.169215, 32.732208], [0.142708, 0.169215, 40.610076], [2.453378, 2.4814, 24.85434], [2.453378, 2.4814, 32.732208], [2.453378, 2.4814, 40.610076], [1.108971, 1.51423, 27.092207], [1.108971, 1.51423, 34.970074], [1.108971, 1.51423, 42.847942], [3.805955, 1.079148, 26.823134], [3.805955, 1.079148, 34.701002], [3.805955, 1.079148, 42.578869], [1.544045, 4.167243, 26.82448], [1.544045, 4.167243, 34.702348], [1.544045, 4.167243, 42.580216], [4.241029, 3.732161, 26.555407], [4.241029, 3.732161, 34.433274], [4.241029, 3.732161, 42.311142], [5.207292, 5.077176, 20.915406], [5.207292, 5.077176, 28.793274], [5.207292, 5.077175, 36.671142], [5.207292, 5.077176, 44.54901], [2.896622, 2.764992, 28.793274], [2.896622, 2.764992, 36.671142], [2.896622, 2.764992, 44.54901], [-0.0, 5.298195, 22.884872], [-0.0, 5.298196, 30.76274], [-0.0, 5.298196, 38.640608], [2.675, 2.623195, 22.884872], [2.675, 2.623195, 30.76274], [2.675, 2.623196, 38.640608], [2.675, 2.675, -0.0], [-0.0, 5.298196, 26.823806], [-0.0, 5.298195, 34.701674], [-0.0, 5.298196, 42.579542], [2.675, 2.623195, 26.823806], [2.675, 2.623195, 34.701674], [2.675, 2.623195, 42.579542], [2.741814, 5.231016, 24.85434], [2.741814, 5.231016, 32.732208], [2.741814, 5.231016, 40.610076], [0.068708, 2.554065, 24.85434], [0.068708, 2.554065, 32.732208], [0.068708, 2.554065, 40.610076], [2.608186, 0.015375, 20.915406], [2.608186, 0.015375, 28.793274], [2.608186, 0.015375, 36.671142], [2.608186, 0.015375, 44.54901], [5.281292, 2.692327, 28.793274], [5.281292, 2.692327, 36.671142], [5.281292, 2.692327, 44.54901]]}, "structure_after_relaxing_A": {"symbols": ["O", "O", "O", "O", "O", "O", "O", "O", "O", "O", "O", "O", "O", "O", "O", "O", "O", "O", "O", "O", "O", "O", "O", "O", "O", "O", "O", "O", "O", "O", "O", "O", "O", "Al", "Al", "Al", "Al", "Al", "Al", "Al", "Al", "Al", "Al", "Al", "La", "La", "La", "La", "La", "La", "La", "La", "La", "La", "La", "O", "O", "O", "O", "O", "O", "O", "O", "O", "O", "O", "O", "O", "O", "O", "O", "O", "O", "O", "O", "O", "O", "O", "O", "O", "O", "O", "O", "O", "O", "O", "O", "O", "O", "O", "O", "O", "O", "O", "Ti", "Ti", "Ti", "Ti", "Ti", "Ti", "Ti", "Ti", "Ti", "Ti", "Ti", "Ti", "Ti", "Sr", "Sr", "Sr", "Ca", "Ca", "Ca", "Sr", "Sr", "Sr", "Sr", "Ca", "Ca", "Ca"], "cell": [[5.35, 0.0, 0.0], [0.0, 5.35, 0.0], [0.0, -0.051804, 46.518477]], "positions": [[1.14392, 1.436661, 46.306967], [1.223522, 1.432861, 7.531649], [1.229001, 1.408307, 15.116028], [3.898522, 1.204463, 7.679556], [3.901066, 1.190054, 15.269615], [1.438605, 4.118486, 46.50151], [1.451478, 4.107861, 7.531649], [1.443224, 4.0827, 15.144418], [4.126478, 3.879463, 7.679556], [4.116526, 3.870323, 15.285857], [0.137596, 5.430116, 1.894829], [0.105913, 5.326452, 9.507003], [0.102884, 5.342485, 17.098342], [2.529806, 2.598612, 1.92051], [2.569087, 2.651452, 9.507003], [2.572524, 2.605927, 17.098249], [1.44264, 1.222523, 3.932375], [1.451478, 1.195044, 11.482357], [1.362396, 1.266934, 19.08664], [4.114769, 1.433454, 3.750258], [4.126478, 1.423442, 11.33445], [4.073116, 1.360672, 18.961775], [1.234048, 3.900576, 3.860065], [1.223522, 3.870044, 11.482357], [1.264291, 3.901778, 19.034058], [3.91139, 4.102603, 3.683297], [3.898522, 4.098442, 11.33445], [3.96575, 4.014201, 18.887728], [5.231166, 5.311868, 5.704008], [5.244087, 5.317033, 13.309804], [2.789307, 2.686345, 5.708054], [2.780913, 2.642033, 13.309804], [2.789276, 2.686238, 20.939134], [-0.017897, 0.006353, -0.055132], [0.0, 5.331162, 7.605602], [-0.001849, 5.316588, 15.205419], [2.675, 2.656162, 7.605602], [2.674335, 2.634007, 15.205536], [0.004202, 5.348499, 3.801123], [0.0, 5.321743, 11.408403], [-0.001899, 5.305345, 18.98961], [2.670586, 2.657519, 3.821259], [2.675, 2.646743, 11.408403], [2.668379, 2.637344, 18.989622], [2.672837, 5.342679, 1.914938], [2.673264, 5.326452, 9.507003], [2.672856, 5.30633, 17.114391], [-0.003743, 2.662464, 1.897686], [0.001736, 2.651452, 9.507003], [0.000845, 2.629057, 17.100581], [2.680447, 5.333234, 5.712803], [2.676736, 5.317033, 13.309804], [5.350377, 2.664057, 5.705961], [5.348264, 2.642033, 13.309804], [5.341608, 2.637193, 20.807118], [1.065678, 1.559853, 22.743252], [1.108971, 1.51423, 30.494341], [1.110096, 1.517327, 38.370566], [3.778921, 1.056878, 22.88884], [3.805955, 1.079148, 30.763414], [3.802792, 1.083043, 38.645442], [3.883936, 1.194563, 0.065368], [1.565048, 4.192717, 22.855598], [1.544045, 4.167243, 30.762067], [1.547371, 4.166939, 38.632535], [4.270235, 3.70422, 23.094326], [4.241029, 3.732161, 31.031141], [4.237558, 3.728818, 38.90725], [4.145011, 3.911525, 0.169555], [0.129318, 0.132732, 24.865536], [0.142708, 0.169215, 32.732208], [0.143327, 0.159878, 40.599429], [2.478731, 2.508846, 24.865739], [2.453378, 2.4814, 32.732208], [2.444988, 2.490821, 40.611224], [1.109629, 1.513207, 27.081454], [1.108971, 1.51423, 34.970074], [1.093394, 1.530088, 42.828118], [3.806374, 1.071174, 26.823797], [3.805955, 1.079148, 34.701002], [3.78727, 1.070387, 42.562779], [1.552036, 4.166766, 26.836861], [1.544045, 4.167243, 34.702348], [1.547239, 4.173856, 42.603673], [4.252008, 3.72059, 26.579661], [4.241029, 3.732161, 34.433274], [4.242252, 3.724742, 42.325725], [5.260315, 5.224873, 20.93989], [5.209422, 5.078431, 28.796724], [5.207292, 5.077175, 36.671142], [5.206112, 5.128804, 44.54902], [2.898067, 2.759172, 28.796818], [2.896622, 2.764992, 36.671142], [2.886694, 2.728748, 44.534707], [0.027724, 5.285342, 22.889907], [0.0, 5.298196, 30.76274], [-0.001075, 5.295465, 38.669633], [2.692614, 2.594657, 22.89212], [2.675, 2.623195, 30.76274], [2.670604, 2.623141, 38.614249], [2.655672, 2.689798, -0.104772], [-5.4e-05, 5.289324, 26.833299], [0.0, 5.298195, 34.701674], [-0.002743, 5.298912, 42.641179], [2.6803, 2.622377, 26.83413], [2.675, 2.623195, 34.701674], [2.670234, 2.614863, 42.523164], [2.74281, 5.223732, 24.862508], [2.741814, 5.231016, 32.732208], [2.736535, 5.22559, 40.60921], [0.07709, 2.537278, 24.878291], [0.068708, 2.554065, 32.732208], [0.05442, 2.543456, 40.609592], [2.665723, -0.037391, 20.826146], [2.610284, 0.0149, 28.799621], [2.608186, 0.015375, 36.671142], [2.620049, 0.008779, 44.566081], [5.284899, 2.690289, 28.796988], [5.281292, 2.692327, 36.671142], [5.299114, 2.701039, 44.543664]]}}, "run_times": ["r²SCAN relaxation of a strained layer in the DFT code, 4 runs (20 atoms): 32 to 85 s each on 16 vCPUs (Intel Xeon).", "r²SCAN bands and permittivity of a strained layer in the DFT code, 2 runs (20 atoms): 50 to 101 s each on 16 vCPUs (AMD EPYC, Intel Xeon).", "r²SCAN, HSE06, dielectric-dependent hybrid and spin–orbit levels of a strained layer in the DFT code, 2 runs (20 atoms): 166 to 223 s each on 16 vCPUs (Intel Xeon).", "r²SCAN relaxation of the superlattice (120 atoms): 293 s on 16 vCPUs (Intel Xeon)."]}